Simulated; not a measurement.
{"material": "amorphous Zr₈₄Al₁₆ oxide", "nominal_atomic_percent": {"Al": 5.48, "O": 65.75, "Zr": 28.77}, "how_its_cells_were_made": "The learned potential PET-MAD-S 1.6 cooled 6 melts of about 101 atoms (starting temperature 3400 to 4200 K) at 75 to 93 K/ps, with its pressure corrected to DFT's, to 45% of their starting temperature, and then to 300 K in a few ps. VASP, in r²SCAN+rVV10 without spin, then relaxed each glass's atoms and volume at 0 K. Springs kept the hot anions from pairing. So fast a quench leaves more disorder than a real glass has, and the composition may really crystallise or unmix.", "cells": 6, "density": {"method": "The volume that VASP's r²SCAN+rVV10 gave after the learned potential's quench.", "known_error": "It was 4% from the measured density (root mean square) in 45 oxide glasses and dense films.", "g_per_cm3": 5.16}, "thermal_conductivity": {"method": "Calculated by the harmonic theory of Allen and Feldman, in r²SCAN+rVV10 without spin, by our plane-wave PAW DFT code. That relaxed each cell's atoms again at its volume, to 0.003 eV/Å, and found its force constants by perturbation theory, at 500 eV and Γ. They were interpolated to 4×4×4 wavevectors, with the long-ranged forces of the Born charges. A mode's diffusivity sums its couplings to the others by the heat flux, and we gave that sum's delta function a Gaussian's standard deviation of 1.2 meV, which is four spacings of the lower half of the modes. The modes have Bose–Einstein statistics, and the structure is frozen at every temperature. Anharmonicity, the long free paths of sound waves, any electrons' heat and a film's interfaces are left out.", "known_error": "It usually reads low, and it failed its check on films. For about 55 bulk oxide glasses at room temperature, it gave a median 0.8 of the measured value, and 0.65 to 1.1 for eight in ten. About a quarter of those were measured as diffusivities, which we multiplied by our own heat capacities. For 19 oxide and nitride films the median was 0.8 too, but that range was 0.5 to 1.6, and it predicted the changes between one laboratory's films no better than assuming none. In–Zn and In–Ga–Zn oxides read 0.45 to 0.75, and no oxide of Hf or Zr could be checked. Other temperatures are nearly unchecked, and the cold values can be much lower still, as Si₃N₄'s was at 100 K.", "numerical_tests": "In tests on three to fourteen oxide cells each, other k-points, a higher cutoff or HSE06 moved the value at 300 K by under 2%. Twice the atoms moved Al₂O₃'s by 2%, and SiO₂'s by −1 ± 8%. VASP's force constants, with our own sum, agreed within 3% in two cells.", "cautions": ["Some of these results are doubtful; see the notes after them."], "at_300_k_w_per_m_k": 1.04, "its_standard_error_over_the_cells": 0.03, "by_cell_at_300_k_w_per_m_k": {"1": 1.01, "2": 0.981, "3": 1.09, "4": 1.02, "5": 0.991, "6": 1.14}, "thermal_diffusivity_at_300_k_mm2_per_s": 0.416, "by_temperature_w_per_m_k": {"100 K": 0.484, "150 K": 0.7, "200 K": 0.855, "250 K": 0.964, "300 K": 1.04, "400 K": 1.14, "500 K": 1.19, "600 K": 1.22}, "notes_on_the_results": {"cautions": ["In cells 5 and 6, some interpolated modes away from Γ are imaginary, and are left out."]}}, "minimum_thermal_conductivity": {"method": "Cahill and Pohl's formula, for comparison, with the speeds of sound from Voigt's averages of VASP's r²SCAN+rVV10 elastic constants. For those a learned potential proposed how the ions follow a strain.", "known_error": "For about 75 oxides and nitrides, the value at 300 K was a median 1.0 times the measured one, and 0.7 to 1.6 for eight in ten. Such cells' Young's moduli average about a fifth under the measured ones, so the speeds are probably a tenth low.", "longitudinal_and_transverse_speeds_km_per_s": [6.19, 3.21], "at_300_k_w_per_m_k": 1.1, "at_high_temperature_w_per_m_k": 1.3}, "thermodynamics": {"method": "Our harmonic sums over the same r²SCAN+rVV10 modes of our DFT code, at constant volume.", "known_error": "They weren't checked against measurements. They leave out anharmonicity, expansion, the glass transition and the configurational entropy.", "heat_capacity_j_per_g_k": {"100 K": 0.179, "150 K": 0.287, "200 K": 0.374, "250 K": 0.438, "300 K": 0.485, "400 K": 0.545, "500 K": 0.579, "600 K": 0.6}, "vibrational_entropy_at_300_k_j_per_k_and_mole_of_atoms": 17.9, "zero_point_energy_mev_per_atom": 71.5}, "vibrations": {"method": "Our sums over the same harmonic r²SCAN+rVV10 modes and Allen–Feldman diffusivities of our DFT code, with the cells pooled. A participation ratio is 1 where all atoms share a mode's energy equally.", "known_error": "They weren't checked against measurements. In four cells of various glasses, VASP's wavenumbers agreed within about 5 cm⁻¹ (root mean square). So small a cell describes the lowest band poorly, and overstates a localised mode's participation ratio.", "columns": ["per cent of the modes", "their mean diffusivity in mm²/s", "per cent of the conductivity at 300 K", "their mean participation ratio at Γ", "per cent of the infrared intensity at Γ, by the Born charges of every cell"], "by_wavenumber_per_cm": {"0 to 50": [0.9, 1.42, 4.1, 0.18, 0.1], "50 to 100": [4.7, 0.681, 10.3, 0.28, 0.7], "100 to 150": [8.0, 0.536, 13.4, 0.31, 1.7], "150 to 200": [8.7, 0.498, 13.2, 0.36, 3.1], "200 to 250": [8.9, 0.46, 12.1, 0.43, 7.3], "250 to 300": [8.7, 0.397, 9.8, 0.45, 9.6], "300 to 350": [8.4, 0.349, 7.8, 0.46, 13.0], "350 to 400": [7.9, 0.338, 6.6, 0.43, 13.4], "400 to 450": [7.7, 0.325, 5.8, 0.42, 12.1], "450 to 500": [7.3, 0.312, 4.9, 0.38, 11.4], "500 to 550": [6.8, 0.282, 3.8, 0.35, 8.7], "550 to 600": [5.2, 0.273, 2.5, 0.31, 5.8], "600 to 650": [3.7, 0.258, 1.5, 0.29, 3.6], "650 to 700": [3.9, 0.309, 1.7, 0.31, 2.6], "700 to 750": [3.4, 0.299, 1.3, 0.25, 2.4], "750 to 800": [2.8, 0.229, 0.7, 0.18, 1.7], "800 to 850": [2.1, 0.162, 0.3, 0.1, 1.7], "850 to 900": [0.9, 0.117, 0.1, 0.06, 0.9], "900 to 950": [0.1, 0.11, 0.0, 0.04, 0.2]}}, "dielectric_response": {"method": "Perturbation theory in r²SCAN+rVV10 by our DFT code, on a shifted 2×2×2 mesh, with the ions' part from the harmonic modes at Γ. One soft mode can dominate that part in a cell, so these are medians over every cell.", "known_error": "These weren't themselves checked against measurements. In 356 oxide cells both constants were a median 2% above those of a method in VASP, whose static constant erred by about 25% against measured oxides. That one was 1.6 to 1.8 times too high for five of nine films with much La or Zr, and only 0.4 to 0.6 of the four highest measured constants, those of Nb₂O₅, SrTa₂O₆, LaLuO₃ and a bismuth borate.", "electronic_dielectric_constant": 4.38, "static_dielectric_constant": 21.6, "mean_born_charges_e": {"Al": 3.01, "O": -2.46, "Zr": 5.07}}, "run_times": ["r²SCAN+rVV10 relaxation, perturbation theory with a field and Allen–Feldman sums in our DFT code, 6 runs (97 to 102 atoms): 465 to 608 s each on 16 vCPUs (AMD EPYC)."]}